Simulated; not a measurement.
{"material": "Al0.83Sc0.17N with Gd on 2.08% of the cation sites, stress-free", "series": ["Wurtzites with 1 Gd on cation sites, in a cell of 48 formula units, stress-free: the host changes", "Al0.83Sc0.17N with 1 X on cation sites, in a cell of 48 formula units, stress-free: the element X changes", "Al0.83Sc0.17N with n Gd on cation sites, in a cell of 48 formula units, stress-free: the number n changes"], "method": "Plane-wave PAW DFT in our DFT code, with static nuclei, in a neutral periodic cell of 48 formula units, Al39Sc8GdN48. Structures were searched with the learned potential PET-MAD, which also proposed the steps, and relaxed on r²SCAN+rVV10's forces at the k-point (¼, ¼, ¼). Values in r²SCAN, PBEsol and LDA are each relaxed again in that functional, on its own lattice, and HSE06's are single points on the r²SCAN+rVV10 structures. Energies, gaps and charges are taken on four k-points that include Γ, after a search for lower electronic states, which also tries spin in the main method, and in the others if the gap is narrow. A gap is between the last filled and the first empty level there, a defect's included. The smooth cutoff is centred at 570 eV, or 510 eV in HSE06. The cell's size and c/a are free, and it keeps its hexagonal shape. The cations are in one fixed quasi-random arrangement. The 4f shell of Gd is held in the core. Coordinations are Hoppe's effective ones, with their weighted bond lengths. The dopants' and vacancies' sites aren't searched again in the reversed state, so it can differ in energy. Uniform reversal is a climbing elastic band on which the columns of atoms along c are held in step. The atoms are otherwise free. A barrier is its top over the starting state. That top wasn't tested for a second unstable direction, so a lower way may lie beside it. The polarisation is half the charge that a reversal moves along c, by Berry phases. Those phases, and the images' and the reversed state's energies, are at (¼, ¼, ¼). The steepest slope is the field along c at which the band's own path would run downhill throughout. Nothing is relaxed in a field, so it only estimates the intrinsic coercive field. Real films switch by nuclei and moving walls, at lower fields. The free path holds no atoms, and its barrier depends on the cell's size. It was searched with PET-MAD, on which its way between the saddles rests. The other methods have only the saddle that is highest in the main one.", "known_errors": ["The checks against measurements give mean differences, for r²SCAN+rVV10 unless another method is named. Our marks were set beforehand. A value's is in brackets, and changes between compositions or stresses have to be within 50% of their size, with 80% going the right way.", "The polarisation, against the remanent one of AlScN, AlBN, AlYN, AlGdN, GaScN and ZnMgO films: 7% off on 15 values (mark 10%); the changes are 37% off; 6 of 6 go the right way. This met our marks.", "The steepest slope of a uniform reversal's energy against its polarisation, in stress-free cells, against alloy films' coercive fields: 4.0 times as large on 9 values (mark 50%). This missed our marks. In clamped AlScN it's 6 times. Films switch by nuclei and moving walls.", "That slope's relative changes, against those of coercive fields: the changes are 39% off; 12 of 14 go the right way. This met our marks.", "Barriers have no measured values. Other dopants weren't checked, nor the effects of vacancies.", "VASP's r²SCAN+rVV10 differs by 1% on 6 barriers (of 228 meV per formula unit on average).", "In undoped crystals, on 24 barriers (of 409 meV per formula unit on average), the differences from the RPA are 3% for r²SCAN+rVV10, 4% for r²SCAN, 8% for PBEsol, 4% for LDA and 2% for HSE06.", "The free path is searched twice, the second time harder, and the lower sound one is kept. ", "Our DFT code warns that the Berry phases' mesh is coarse, but 2×2×4 k-points changed 7 polarisations by 0.2% at most.", "Another quasi-random arrangement of the dopants changed 12 uniform barriers by 4% on average, and 19 meV per formula unit at most."], "starting_state": {"r²SCAN+rVV10": {"a_A": 3.192, "c_A": 5.027, "c_over_a": 1.575, "mean_u": 0.3865, "least_and_most_buckling_of_a_column_A": [0.36, 0.65], "volume_per_cation_site_A3": 22.18, "by_element": {"Al": {"coordination": 4.0, "bond_A": 1.902, "bader_charge_e": 2.5}, "Gd": {"coordination": 4.0, "bond_A": 2.196, "bader_charge_e": 1.84}, "Sc": {"coordination": 4.0, "bond_A": 2.063, "bader_charge_e": 1.88}, "N": {"coordination": 3.8, "bond_A": 1.921, "bader_charge_e": -2.38}}}, "gap_eV": {"r²SCAN+rVV10": 4.18, "HSE06": 5.03}}, "uniform_reversal": {"by the layered hexagonal structure": {"motion": "Each buckled layer flattens, and buckles the other way.", "barrier_meV_per_formula_unit": {"r²SCAN+rVV10": 157.1, "r²SCAN": 166.5, "PBEsol": 121.2, "LDA": 117.1, "HSE06": 154.0}, "polarisation_uC_per_cm2": {"r²SCAN+rVV10": 122.8, "r²SCAN": 122.8, "PBEsol": 121.6, "LDA": 123.1}, "steepest_slope_as_a_field_there_and_back_MV_per_cm": {"r²SCAN+rVV10": [21.3, 21.5], "r²SCAN": [22.3, 22.6], "PBEsol": [17.2, 17.5], "LDA": [17.2, 17.4]}, "reversed_state's_energy_meV_per_formula_unit": {"r²SCAN+rVV10": 1.7, "r²SCAN": 1.6, "PBEsol": 1.3, "LDA": 1.4}, "r²SCAN+rVV10": {"anions'_mean_travel_against_the_cations_A": 1.142, "effective_charge_of_an_anion_over_that_travel_e": -2.98, "images": {"charge_switched_uC_per_cm2": [0.0, 7.9, 19.5, 36.7, 60.9, 93.1, 126.2, 154.0, 185.8, 209.7, 226.5, 237.9, 245.7], "energy_meV_per_formula_unit": [0.0, 10.9, 43.1, 91.3, 137.5, 155.8, 152.9, 156.8, 138.4, 92.5, 44.6, 12.6, 1.7], "largest_force_left_eV_per_A": 0.07}}, "top": {"r²SCAN+rVV10": {"a_A": 3.356, "c_A": 4.325, "c_over_a": 1.289, "mean_u": 0.5267, "least_and_most_buckling_of_a_column_A": [-0.13, -0.08], "volume_per_cation_site_A3": 21.09, "by_element": {"Al": {"coordination": 4.3, "bond_A": 1.947, "bader_charge_e": 2.51}, "Gd": {"coordination": 4.7, "bond_A": 2.205, "bader_charge_e": 1.84}, "Sc": {"coordination": 4.7, "bond_A": 2.09, "bader_charge_e": 1.88}, "N": {"coordination": 4.3, "bond_A": 1.968, "bader_charge_e": -2.39}}}, "gap_eV": {"r²SCAN+rVV10": 2.62, "HSE06": 3.49}}}}, "lowest_free_path_found": {"search": "PET-MAD relaxed 10 paths, towards 1 reversed state. The one that was kept, by its r²SCAN+rVV10 top, began as the route by the layered hexagonal structure, taken by single columns. It has 20 high summits in PET-MAD, of which r²SCAN+rVV10 refined 2.", "barrier_meV_per_formula_unit": {"r²SCAN+rVV10": 76.6, "r²SCAN": 73.7, "PBEsol": 73.4, "LDA": 76.2, "HSE06": 73.1}, "r²SCAN+rVV10": {"barrier_eV_per_cell": 3.68, "barrier_over_the_lowest_uniform_one": 0.49, "columns_at_the_top": {"under a fifth of the way": 10, "on their way": 1, "over four fifths of the way": 13}}, "top": {"r²SCAN+rVV10": {"a_A": 3.205, "c_A": 5.066, "c_over_a": 1.581, "mean_u": 0.513, "least_and_most_buckling_of_a_column_A": [-0.67, 0.64], "volume_per_cation_site_A3": 22.53, "by_element": {"Al": {"coordination": 3.9, "bond_A": 1.897, "bader_charge_e": 2.5}, "Gd": {"coordination": 4.0, "bond_A": 2.191, "bader_charge_e": 1.86}, "Sc": {"coordination": 4.0, "bond_A": 2.066, "bader_charge_e": 1.88}, "N": {"coordination": 3.8, "bond_A": 1.917, "bader_charge_e": -2.38}}}, "gap_eV": {"r²SCAN+rVV10": 3.56, "HSE06": 4.35}}}, "changes": {"from": "AlN with Sc on 16.7% of the cation sites, stress-free", "the barrier to uniform reversal by the layered hexagonal structure, in meV per formula unit": {"r²SCAN+rVV10": 7.7, "r²SCAN": 7.8, "PBEsol": 5.2, "LDA": 5.4, "HSE06": 7.1, "methods_agree_on_the_sign": "yes"}, "the barrier on the lowest free path found, in meV per formula unit": {"r²SCAN+rVV10": -0.2, "r²SCAN": -0.3, "PBEsol": -0.4, "LDA": -0.2, "HSE06": -0.6, "methods_agree_on_the_sign": "too close to tell"}, "the polarisation that reverses by the layered hexagonal structure, in μC/cm²": {"r²SCAN+rVV10": -0.6, "r²SCAN": -0.7, "PBEsol": -0.7, "LDA": -0.7, "methods_agree_on_the_sign": "yes"}}, "r²SCAN+rVV10_structure_at_the_top_by_the_layered_hexagonal_structure": {"cell_A": [[10.068, 0.0, 0.0], [0.0, 11.626, 0.0], [0.0, 0.0, 8.649]], "fractional_positions": {"Al": "0.0005 0.0014 0.9645; 0.1643 0.2452 0.9636; 0.9997 0.1642 0.2137; 0.1673 0.4035 0.2090; 0.9973 0.0024 0.4650; 0.1629 0.2460 0.4658; 0.9995 0.1655 0.7160; 0.1616 0.4073 0.7194; 0.0003 0.4944 0.9520; 0.1660 0.7572 0.9543; 0.1673 0.9277 0.2102; 0.9991 0.4926 0.4772; 0.1645 0.7581 0.4745; 0.9986 0.6663 0.7134; 0.1606 0.9234 0.7185; 0.3313 0.0015 0.9601; 0.5010 0.2476 0.9680; 0.3333 0.1682 0.2095; 0.4984 0.4101 0.2096; 0.5022 0.2478 0.4619; 0.3327 0.1673 0.7199; 0.3289 0.4946 0.9632; 0.5013 0.7534 0.9589; 0.4981 0.9238 0.2132; 0.5041 0.7552 0.4702; 0.5044 0.9205 0.7160; 0.8341 0.2496 0.9569; 0.6670 0.1665 0.2185; 0.6700 0.0010 0.4634; 0.8338 0.2455 0.4726; 0.6671 0.1645 0.7114; 0.8334 0.4159 0.7127; 0.6692 0.5012 0.9656; 0.8340 0.7525 0.9506; 0.8355 0.9241 0.2188; 0.6679 0.4986 0.4641; 0.8318 0.7556 0.4787; 0.6708 0.6688 0.7129; 0.8359 0.9212 0.7113", "Gd": "0.0015 0.6665 0.2163", "Sc": "0.3331 0.0026 0.4708; 0.5056 0.4112 0.7226; 0.3349 0.6694 0.2149; 0.3288 0.4917 0.4656; 0.3327 0.6694 0.7174; 0.6694 0.0014 0.9692; 0.8330 0.4063 0.2183; 0.6644 0.6721 0.2182", "N": "0.0014 0.0031 0.2263; 0.1662 0.2421 0.2245; 0.0001 0.1647 0.4813; 0.1540 0.4043 0.4854; 0.9973 0.0036 0.7314; 0.1645 0.2435 0.7327; 0.9969 0.1666 0.9763; 0.1629 0.4108 0.9721; 0.0119 0.4796 0.2354; 0.1766 0.7723 0.2317; 0.0010 0.6642 0.4935; 0.1537 0.9186 0.4839; 0.9997 0.4958 0.7234; 0.1559 0.7606 0.7271; 0.9992 0.6643 0.9554; 0.1658 0.9217 0.9734; 0.3336 0.0061 0.2225; 0.4998 0.2459 0.2247; 0.3332 0.1800 0.4817; 0.5120 0.4092 0.4751; 0.3327 0.0006 0.7318; 0.5018 0.2352 0.7333; 0.3330 0.1674 0.9758; 0.5004 0.4154 0.9798; 0.3299 0.4837 0.2201; 0.4992 0.7665 0.2307; 0.3336 0.6763 0.4779; 0.5122 0.9161 0.4824; 0.3218 0.4912 0.7335; 0.5126 0.7577 0.7283; 0.3323 0.6667 0.9731; 0.4894 0.9149 0.9758; 0.6659 0.0031 0.2312; 0.8344 0.2333 0.2353; 0.6657 0.1655 0.4777; 0.8305 0.4138 0.4848; 0.6707 0.0016 0.7241; 0.8325 0.2483 0.7228; 0.6694 0.1782 0.9808; 0.8350 0.4143 0.9697; 0.6554 0.4946 0.2258; 0.8251 0.7693 0.2409; 0.6662 0.6649 0.4847; 0.8348 0.9225 0.4803; 0.6790 0.5070 0.7329; 0.8334 0.7554 0.7181; 0.6692 0.6700 0.9697; 0.8460 0.9115 0.9788"}}, "run_times": ["one route's r²SCAN+rVV10 relaxations and elastic bands in our DFT code, with starts and steps from PET-MAD (96 atoms): 418 s on 8 vCPUs (AMD EPYC).", "a search for paths with PET-MAD, and its r²SCAN+rVV10 saddles in our DFT code (96 atoms): 1,824 s on 16 vCPUs (Intel Xeon).", "a search for paths with PET-MAD, and its r²SCAN+rVV10 saddles in our DFT code (96 atoms): 11,698 s on 8 vCPUs (Intel Xeon).", "r²SCAN+rVV10 single points in our DFT code, with a search for lower electronic states and Bader charges (96 atoms): 700 s on 8 vCPUs (AMD EPYC).", "the phases, bands and saddle relaxed again in r²SCAN, in our DFT code, with steps from PET-MAD (96 atoms): 1,004 s on 8 vCPUs (Intel Xeon).", "r²SCAN single points in our DFT code, with a search for lower electronic states (96 atoms): 268 s on 8 vCPUs (Intel Xeon).", "the phases, bands and saddle relaxed again in PBEsol, in our DFT code, with steps from PET-MAD (96 atoms): 333 s on 8 vCPUs (Intel Xeon).", "PBEsol single points in our DFT code, with a search for lower electronic states (96 atoms): 521 s on 8 vCPUs (Intel Xeon).", "the phases, bands and saddle relaxed again in LDA, in our DFT code, with steps from PET-MAD (96 atoms): 341 s on 8 vCPUs (AMD EPYC).", "LDA single points in our DFT code, with a search for lower electronic states (96 atoms): 350 s on 8 vCPUs (Intel Xeon).", "HSE06 single points in our DFT code, with a search for lower electronic states (96 atoms): 37 s on one H100.", "r²SCAN+rVV10 single points in our DFT code, with a search for lower electronic states and Berry phases (96 atoms): 398 s on 16 vCPUs (Intel Xeon).", "r²SCAN single points in our DFT code, with a search for lower electronic states and Berry phases (96 atoms): 363 s on 8 vCPUs (Intel Xeon).", "PBEsol single points in our DFT code, with a search for lower electronic states and Berry phases (96 atoms): 235 s on 8 vCPUs (AMD EPYC).", "LDA single points in our DFT code, with a search for lower electronic states and Berry phases (96 atoms): 250 s on 8 vCPUs (Intel Xeon)."]}